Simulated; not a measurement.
{"formula": "ZrTiSe4", "space_group": "P2/m", "property": "Seebeck coefficient against doping and temperature", "of": {"carriers": "holes"}, "method": {"name": "Boltzmann equation at a constant relaxation time, on HSE06's bands with spin–orbit coupling, as our own script fitted them to its levels and r²SCAN's", "program": "The DFT code and BoltzTraP2 26.3.1", "known_error": "In our tests on five undoped semimetals at 300 K, it had the wrong sign in two, and missed the measured coefficients by 8 to 79 μV/K, while it gave another, Fe₂VAl, a false gap of about 1 eV. In later tests with the DFT code on ScAs and WSi₂, whose bands overlap by over 1 eV, it had the right signs, and missed their small coefficients by up to 7 μV/K. Our only test on a doped crystal whose bands overlap by over 0.1 eV in r²SCAN was Cu₃SbSe₄, which is really a semiconductor, and there it missed measured coefficients by up to 370 μV/K."}, "notes": ["BoltzTraP2 interpolated the bands from 620 k-points that symmetry leaves distinct, and misses further points near the edges by about 1 meV.", "The undoped values hang on the gap, and the coefficient above all on the assumption that electrons and holes have the same relaxation time.", "Each mass is that of one parabolic band with as many holes and the same conductivity or Seebeck coefficient. Those are of the holes alone, and count the undoped crystal's own among them.", "The values without an axis are for grains of all orientations side by side. In so low a symmetry the axes are the conductivity's principal ones, which are found anew at each doping and temperature.", "While one sign of carrier conducts, the coefficient depends on how the relaxation time changes with energy, and not on its length. The second set of values has scattering in proportion to the density of states, which in doped crystals missed measurements by more, nearly always falling short, and sometimes had the wrong sign.", "Doping only moves the Fermi level in the static crystal's bands, which is crude at 10²¹ per cm³. Phonon drag and polarons are left out, and whether the crystal can be so doped or so heated isn't calculated."], "caution": "Some of these results are doubtful; see the notes after them.", "structure": {"cell": {"a": 6.37, "b": 3.675, "c": 6.113, "beta": 90.06}, "sites": [["Zr", "1a", 0, 0, 0], ["Ti", "1e", 0.5, 0.5, 0], ["Se", "2m", 0.3456, 0, 0.248], ["Se", "2n", 0.1787, 0.5, 0.7436]], "relaxed_in": "r²SCAN+rVV10", "starting_structure": "a calculated one from the Materials Project"}, "values": {"net_doping_per_cm3": [1e+18, 1e+19, 1e+20, 1e+21], "seebeck_coefficient_microvolt_per_K": {"300 K": [358, 190, 86, 25], "600 K": [135, 249, 152, 51], "900 K": [74, 120, 187, 77]}, "seebeck_coefficient_with_scattering_by_density_of_states_microvolt_per_K": {"300 K": [279, 105, 30, 9], "600 K": [210, 184, 70, 18], "900 K": [159, 160, 108, 30]}, "seebeck_coefficient_by_axis_microvolt_per_K": {"best conducting": {"300 K": [351, 182, 80, 25], "600 K": [120, 237, 143, 51], "900 K": [57, 104, 178, 76]}, "second": {"300 K": [357, 186, 81, 25], "600 K": [128, 242, 145, 51], "900 K": [47, 97, 179, 77]}, "third": {"300 K": [435, 275, 120, 26], "600 K": [239, 332, 194, 53], "900 K": [228, 253, 232, 78]}}, "conductivity_over_relaxation_time_1e18_per_ohm_m_s": {"300 K": [0.12, 1.1, 8.6, 54], "600 K": [0.6, 1.1, 8.0, 53], "900 K": [2.5, 2.7, 7.6, 52]}, "conductivity_over_relaxation_time_by_axis_1e18_per_ohm_m_s": {"best conducting": {"300 K": [0.18, 1.6, 11, 63], "600 K": [0.84, 1.5, 10, 63], "900 K": [3.4, 3.6, 9.8, 62]}, "second": {"300 K": [0.17, 1.5, 11, 61], "600 K": [0.77, 1.4, 9.9, 61], "900 K": [3.3, 3.5, 9.4, 60]}, "third": {"300 K": [0.018, 0.2, 3.4, 36], "600 K": [0.18, 0.36, 3.5, 35], "900 K": [0.92, 1.1, 3.8, 34]}}, "undoped_seebeck_coefficient_microvolt_per_K": {"300 K": 205, "600 K": 103, "900 K": 68}, "undoped_seebeck_coefficient_with_scattering_by_density_of_states_microvolt_per_K": {"300 K": 360, "600 K": 208, "900 K": 159}, "undoped_seebeck_coefficient_by_axis_microvolt_per_K": {"best conducting": {"300 K": 181, "600 K": 88, "900 K": 52}, "second": {"300 K": 254, "600 K": 96, "900 K": 41}, "third": {"300 K": 61, "600 K": 209, "900 K": 225}}, "undoped_conductivity_over_relaxation_time_1e18_per_ohm_m_s": {"300 K": 0.018, "600 K": 0.57, "900 K": 2.5}, "undoped_conductivity_over_relaxation_time_by_axis_1e18_per_ohm_m_s": {"best conducting": {"300 K": 0.028, "600 K": 0.81, "900 K": 3.4}, "second": {"300 K": 0.023, "600 K": 0.74, "900 K": 3.2}, "third": {"300 K": 0.0034, "600 K": 0.17, "900 K": 0.91}}, "undoped_carriers_of_each_sign_per_cm3": {"300 K": 1.1e+17, "600 K": 4.2e+18, "900 K": 2.2e+19}, "fermi_level_below_the_valence_band_top_eV": {"300 K": [-0.04, 0.03, 0.15, 0.45], "600 K": [-0.07, -0.03, 0.12, 0.44], "900 K": [-0.06, -0.04, 0.09, 0.43]}, "conductivity_mass_in_electron_masses": {"300 K": [0.23, 0.25, 0.33, 0.53], "600 K": [0.3, 0.31, 0.35, 0.53], "900 K": [0.36, 0.36, 0.39, 0.54]}, "seebeck_mass_in_electron_masses": {"300 K": [0.37, 0.41, 0.65, 0.84], "600 K": [0.54, 0.55, 0.67, 0.87], "900 K": [0.66, 0.66, 0.71, 0.89]}, "highest_power_factor_over_relaxation_time_1e10_W_per_m_K2_s": {"300 K": 6.3, "600 K": 19, "900 K": 34}, "doping_at_that_power_factor_per_cm3": {"300 K": 1e+20, "600 K": 2e+20, "900 K": 3e+20}, "seebeck_coefficient_at_that_power_factor_microvolt_per_K": {"300 K": 78, "600 K": 120, "900 K": 125}, "with_a_coefficient_of_at_least_100_microvolt_per_K": {"highest_power_factor_over_relaxation_time_1e10_W_per_m_K2_s": {"300 K": 6.0}, "doping_at_that_power_factor_per_cm3": {"300 K": 7e+19}, "seebeck_coefficient_at_that_power_factor_microvolt_per_K": {"300 K": 101}}, "gap_of_these_bands_eV": 0.23}, "ground_state": {"method": "r²SCAN+rVV10", "program": "dft", "energy_above_hull_meV_per_atom": 20, "magnetic_order": "none"}, "notes_on_the_results": {"notes": ["The bands are r²SCAN's, corrected by a fit to HSE06's own levels at 45 k-points. Near the edges the fit misses a point that is left out of it by about 4 meV, on average.", "The bands have a gap of 0.23 eV, against an overlap of 0.10 eV in r²SCAN with spin–orbit coupling.", "Within 0.3 eV of their top, the valence bands have maxima at Γ (one valley) and at Γ (one valley, 0.07 eV lower).", "If the real crystal has a gap, even HSE06 may leave it too narrow or closed, since the structure was relaxed without one, which can move the bonds that set it.", "The undoped crystal's own electrons and holes change the coefficient by 10 μV/K or more up to 10¹⁹ per cm³ at 600 K and up to 10²⁰ at 900 K, and the second set's often at heavier doping and lower temperature too. Those values hang on the gap, and on giving electrons and holes the same relaxation time.", "The highest power factor is sought among the dopings of 10¹⁷ to 10²¹ per cm³ that give the coefficient the carriers' own sign, and leave the Fermi level within 0.5 eV of the gap. At 300 K its coefficient is under 100 μV/K in size, so the carriers' own conduction of heat would leave a poor thermoelectric.", "The remaining notes are on the crystal's structure and ground state.", "The ground state's bands, in r²SCAN+rVV10, touch or overlap only slightly, and that functional can close a real gap."]}, "run_times": {"this_property": ["r²SCAN single point, 2 runs (6 atoms): 7 s (60 k-points) and 23 s (576 k-points) on 4 vCPUs (AMD EPYC).", "r²SCAN single point with band energies, 2 runs (6 atoms, 288 k-points): 11 s (bands at 436 k-points) and 25 s (bands at 1,422 k-points) on 16 vCPUs (AMD EPYC).", "r²SCAN single point with band energies (6 atoms, 288 k-points, bands at 25 k-points): 13 s on 4 vCPUs (AMD EPYC).", "r²SCAN+SOC single point with band energies, 9 runs (6 atoms, 360 k-points): from 16 s (bands at 24 k-points) to 33 s (bands at 148 k-points) on 16 vCPUs (AMD EPYC), summing to 3.7 min.", "Gaussian-process model of a hybrid's correction to the bands, 3 runs: 3 s each on 4 vCPUs (AMD EPYC), summing to 9 s.", "HSE06+SOC single point with band energies, 2 runs (6 atoms, 45 k-points, light settings): 72 s (bands at 12 k-points) and 86 s (bands at 18 k-points) on 16 vCPUs (AMD EPYC).", "BoltzTraP2, band interpolation and Boltzmann transport (6 atoms, 7 bands, 620 irreducible k-points): 53 s on 4 vCPUs (AMD EPYC).", "BoltzTraP2, band interpolation and search for valleys (6 atoms, 7 bands, 620 irreducible k-points): 44 s on 4 vCPUs (AMD EPYC).", "Together these used 2.0 vCPU-hours."]}}